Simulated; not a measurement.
{"formula": "LaZn3Al", "space_group": "I4mm", "property": "relaxed structure and formation energy", "method": {"name": "r²SCAN", "program": "dft", "known_error": "On alloys and other crystals with few anions or none in our tests, it missed measured formation enthalpies by 0.05 eV per atom and volumes by 1.5% on average. Its competing phases and elements may have used any of our builds. Put on one zero, their energies agreed within 0.13 meV per atom in nine of ten, but about one magnetic run in fifty ended in another state."}, "notes": ["A learned potential took the relaxation's first steps, and DFT finished it. No distortion of lower symmetry was looked for, except any that an order of spins or orbitals brings, so the crystal may be unstable against one.", "The hull is built from a list of measured and predicted phases of these elements, in the same method. Most of those were relaxed by a learned potential and then loosely by DFT, which in a few left the potential's cell as it was.", "The states at the Fermi level are averaged over about 0.1 eV.", "A label such as Zn1 counts that element's sites, in the structure's order.", "The formation energy is relative to double hcp La, hcp Zn and fcc Al."], "values": {"formation_energy_eV_per_atom": -0.421, "energy_above_hull_meV_per_atom": 19, "cohesive_energy_eV_per_atom": 2.81, "band_gap_eV": 0.0, "states_at_fermi_level_per_eV_per_atom": 0.39, "unenhanced_sommerfeld_coefficient_mJ_per_K2_per_mol_of_atoms": 0.92, "density_g_per_cm3": 6.09, "volume_Å3_per_atom": 19.73, "magnetic_order": "none", "dimensions_of_bonding": 3, "is_polar": true, "nearest_neighbours_Å": {"Zn–Al": 2.52, "Zn–Zn": 2.54, "La–Al": 3.32}, "neighbours": {"La": "4 Al at 3.32 Å and 12 Zn (4 at 3.33, 4 at 3.38 and 4 at 3.40 Å)", "Zn1": "1 Al at 2.52 Å, 4 Zn at 2.54 Å and 4 La at 3.33 Å", "Zn2": "6 Zn (2 at 2.54 and 4 at 3.08 Å), 2 Al at 2.57 Å and 4 La (2 at 3.38 and 2 at 3.40 Å) [distorted cuboctahedron]", "Al": "5 Zn (1 at 2.52 and 4 at 2.57 Å) and 4 La at 3.32 Å"}, "lowest_mixture_of_other_formulas": [{"formula": "LaZn4", "space_group": "Cmcm", "share_of_atoms": 0.5, "formation_energy_eV_per_atom": -0.372, "structure_is_from": "the Materials Project"}, {"formula": "LaZn2Al2", "space_group": "I4/mmm", "share_of_atoms": 0.5, "formation_energy_eV_per_atom": -0.507, "structure_is_from": "the Materials Project"}], "energy_above_that_mixture_meV_per_atom": 19}, "structure": {"cell": {"a": 4.353, "c": 10.413}, "sites": [["La", "2a", 0, 0, 0], ["Zn", "2a", 0, 0, 0.3779], ["Zn", "4b", 0, 0.5, 0.2514], ["Al", "2a", 0, 0, 0.6198]], "relaxed_in": "r²SCAN", "before_relaxation": {"source": "a calculated one from the Alexandria database", "space_group": "I4mm", "cell": {"a": 4.398, "c": 10.399}, "sites": [["La", "2a", 0, 0, 0], ["Zn", "2a", 0, 0, 0.3767], ["Zn", "4b", 0, 0.5, 0.2495], ["Al", "2a", 0, 0, 0.6181]]}}, "notes_on_the_results": {"notes": ["Another structure of this formula, one built by analogy with a form of LaZn₃In, in space group Cmme, lies 18 meV per atom below the crystal. That structure has a formation energy of −0.439 eV per atom and 19.6 Å³ per atom, and is listed with 10 atoms in its primitive cell. On its own mesh of k-points, that structure's gap is zero in r²SCAN.", "The relaxed crystal is itself among the listed phases, one from Alexandria.", "No lower state came from starting with parallel or opposed spins."]}, "run_times": {"relaxation_and_ground_state": ["The learned potential PET-MAD, first guess at the structure, which DFT may not use (5 atoms): 16 s on 4 vCPUs (Intel Xeon).", "r²SCAN single point, 11 runs: from 6 s (5 atoms, 400 k-points, light settings) to 23 s (10 atoms, 216 k-points, spin-polarised, light settings) on 4 vCPUs (AMD EPYC), summing to 2.1 min.", "r²SCAN single point (10 atoms, 256 k-points, spin-polarised, light settings): 10 s on 16 vCPUs (AMD EPYC).", "r²SCAN relaxation, 2 runs (5 atoms): 12 s (400 k-points, 5 steps) and 17 s (864 k-points, 4 steps) on 4 vCPUs (AMD EPYC).", "r²SCAN single point with band energies (5 atoms, 512 k-points, bands at 199 k-points): 20 s on 4 vCPUs (AMD EPYC).", "Together these used 16 vCPU-minutes."]}}